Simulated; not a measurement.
{"formula": "K4Nb2S11", "space_group": "Pca2_1", "property": "relaxed structure and ground state", "method": {"name": "PBE+D3", "program": "dft", "in_general": "The crystal is relaxed with density functional theory in a plane-wave PAW code, using PBE+D3, with spin. That is PBE, a GGA functional, with the D3(BJ) correction for dispersion forces. DFT starts from a learned potential's guess (PET-MAD or PET-OMat) where that lies near the starting structure, and from the starting structure too where the guess goes far. A few collinear magnetic orders are tried wherever a moment survives, and the relaxation keeps the starting symmetry unless such an order lowers it. All this is at 0 K, for perfectly ordered crystals, without zero-point energy, spin–orbit coupling or a Hubbard U."}, "structure": {"cell": {"a": 13.079, "b": 7.382, "c": 17.752}, "sites": [["K", "4a", 0.0361, 0.2108, 0], ["K", "4a", 0.0852, 0.1848, 0.2987], ["K", "4a", 0.2123, 0.7995, 0.1513], ["K", "4a", 0.224, 0.6496, 0.8984], ["Nb", "4a", 0.0623, 0.2584, 0.7456], ["Nb", "4a", 0.1225, 0.2031, 0.5578], ["S", "4a", 0.0198, 0.4713, 0.642], ["S", "4a", 0.0206, 0.0215, 0.6502], ["S", "4a", 0.0464, 0.7575, 1.0033], ["S", "4a", 0.0643, 0.404, 0.4512], ["S", "4a", 0.085, 0.7453, 0.3102], ["S", "4a", 0.1021, 0.5825, 0.7312], ["S", "4a", 0.1621, 0.0084, 0.7993], ["S", "4a", 0.1831, 0.2527, 0.8552], ["S", "4a", 0.1917, 0.9718, 0.4937], ["S", "4a", 0.233, 0.412, 0.0754], ["S", "4a", 0.2463, 0.2303, 0.6639]], "relaxed_in": "PBE+D3", "starting_structure": "a measured one from the Crystallography Open Database", "before_relaxation": {"space_group": "Pca2_1", "cell": {"a": 13.107, "b": 7.471, "c": 17.966}, "sites": [["K", "4a", 0.0452, 0.2098, 0], ["K", "4a", 0.0868, 0.179, 0.2975], ["K", "4a", 0.2196, 0.805, 0.1467], ["K", "4a", 0.2297, 0.6535, 0.8939], ["Nb", "4a", 0.0589, 0.259, 0.7413], ["Nb", "4a", 0.1165, 0.2082, 0.5527], ["S", "4a", 0.0139, 0.4718, 0.6401], ["S", "4a", 0.019, 0.0261, 0.6455], ["S", "4a", 0.0513, 0.7569, 0.9962], ["S", "4a", 0.0571, 0.4064, 0.4484], ["S", "4a", 0.084, 0.744, 0.3036], ["S", "4a", 0.0963, 0.5806, 0.7279], ["S", "4a", 0.1587, 0.0143, 0.7973], ["S", "4a", 0.179, 0.2597, 0.8488], ["S", "4a", 0.1853, 0.9848, 0.4884], ["S", "4a", 0.2408, 0.4174, 0.0695], ["S", "4a", 0.2427, 0.2385, 0.656]]}}, "values": {"volume_Å3_per_atom": 25.21, "density_g_per_cm3": 2.69, "formation_energy_eV_per_atom": -0.96, "band_gap_eV": 1.38, "least_direct_gap_eV": 1.38, "magnetic_order": "none"}, "measured": ["Measured at 293 K: a = 13.107 Å, b = 7.471 Å and c = 17.966 Å (European Journal of Solid State and Inorganic Chemistry 33, 527, 1996; COD 4030817). The relaxed volume is 2.6% smaller. In the measured cell, the relaxed fractional coordinates put every atom within 0.15 Å of its measured place."], "notes_on_the_results": {"notes": ["Relaxed K₄Nb₂S₁₁: space group Pca2_1, 68 atoms in the primitive cell, 25.21 Å³ per atom, 2.69 g/cm³", "Neighbours: K1 has 11 S at 3.22 to 4.07 Å and 1 Nb at 3.83 Å [1 more S at 4.20 Å]. K2 has 8 S at 3.17 to 3.55 Å [3 more S at 4.01 to 4.05 Å]. K3 has 10 S at 3.17 to 3.86 Å [2 more S at 4.24 to 4.26 Å]. K4 has 8 S at 3.03 to 3.60 Å [1 more S at 3.91 Å]. Nb1 has 7 S (6 at 2.24 to 2.51 and 1 at 2.82 Å) [distorted NbS₇ pentagonal bipyramid]. Nb2 has 7 S at 2.24 to 2.82 Å [distorted NbS₇ pentagonal bipyramid]. S1 and S11 have 1 S at 2.08 Å, 2 Nb (1 at 2.48 to 2.49 and 1 at 2.82 Å) and 2 K at 3.23 to 3.64 Å. S2 has 2 Nb at 2.50 Å (87° apart) and 4 K (3 at 3.26 to 3.34 and 1 at 3.86 Å). S3, S4, S6, S8 and S10 have 1 S at 2.08 to 2.09 Å, 1 Nb at 2.43 to 2.52 Å (S–S–Nb 63 to 67°) and 3 K at 3.08 to 3.60 Å. S5 has 1 Nb at 2.24 Å and 4 K (3 at 3.03 to 3.30 and 1 at 3.74 Å). S7 has 1 S at 2.08 Å, 1 Nb at 2.45 Å (S–S–Nb 67°) and 4 K at 3.28 to 3.55 Å. S9 has 1 Nb at 2.24 Å and 5 K (3 at 3.12 to 3.32 and 2 at 3.97 to 4.05 Å). The shortest Nb–Nb distance is 3.45 Å.", "Formation energy: −0.960 eV per atom, from bcc K (space group Im-3m), bcc Nb (space group Im-3m) and orthorhombic S₈ (space group Fddd).", "Magnetism: no moments survive from a start with parallel spins.", "Band gap (PBE+D3): 1.38 eV, direct, at the zone-boundary point k = (0, 0.5, 0). The conduction bands are as low at a point near k = (0.33, 0.5, 0), to within 0.01 eV. Here k is in the reciprocal axes of the conventional cell."]}, "run_times": {"this_calculation": ["The learned potential PET-MAD, first guess at the structure, which DFT may not use (68 atoms): 13 s on 4 vCPUs (Intel Xeon).", "PBE+D3 single point, 2 runs (68 atoms): 44 s (45 k-points) and 92 s (6 k-points, spin-polarised) on 16 vCPUs (AMD EPYC).", "PBE+D3 relaxation (68 atoms, 6 k-points, 8 steps): 50 s on 16 vCPUs (AMD EPYC).", "PBE+D3 single point with band energies, 2 runs (68 atoms, 6 k-points): 56 s (bands at 31 k-points) and 2.6 min (bands at 29 k-points) on 16 vCPUs.", "s-dftd3, D3 dispersion energies at several volumes (68 atoms): 1 s on 4 vCPUs (Intel Xeon).", "Together these used 1.8 vCPU-hours."]}}